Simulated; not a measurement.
{"film": "amorphous TeO₂", "guest": "In", "method": "Plane-wave PAW DFT in our DFT code, at Γ, in fixed periodic cells with one added atom of the guest. Many starts were proposed by a learned potential, and r²SCAN found every structure here, with a cutoff of 330 eV, coarse grids and a held total spin. Energies are single points at those structures, with a free spin and the program's search for lower electronic states, in r²SCAN, r²SCAN+rVV10 and PBEsol at 570 eV, and in HSE06 and DD-PBE0 at 510 eV. (The cutoffs are smooth, and the program's warnings quote their upper ends, 10% higher.) Another method may prefer another site, spin or path than r²SCAN's. DD-PBE0 is PBE0 with 1/ε∞ of exact exchange, here 0.22. A full shell with a wide gap was tested for a magnetic state only in r²SCAN. There is no spin–orbit coupling, and no thermal or zero-point term. A cell's highest filled and lowest empty Kohn–Sham levels are given where they lie at the guest, shifted for its images, which can put them outside the gap.", "cells": "The film is modelled by 6 periodic cells, with no surface, which were chosen from 8 for a low energy and a wide gap. First the learned potential PET-MAD-S 1.6 quenched them from the melt at a median rate of about 50 K/ps, with springs to keep hot anions from pairing. r²SCAN, in an earlier build of our DFT code, then aged each by keeping whichever of over 100 local disturbances lowered it, and r²SCAN+rVV10 relaxed it to zero stress. This record uses 2 of them.", "check_against_measurements": "We found no measured energy of solution or charge level to check these against. Ten ions' bonds in silica, two silicate glasses and As₂Se₃ were a mean of 3.7% from those in X-ray absorption, and mostly too long, which missed our mark of 3%. The measured ions have compensating charges nearby, which these lack, and six are in a glass of another composition.", "known_errors": "Cells scatter by a median 0.14 eV, and in 10 trials another seed's first search moved the stablest energy by a mean of 0.15 eV (each about 6% of a typical one), and at worst by 0.65 eV. In cells four times as large, 9 energies at charge +1 moved by a mean of 0.02 eV (about 1%), 16 at +2 by 0.10 eV (2%), and 10 at higher charges by 0.25 eV (5%), and at worst by 0.53 eV. About a tenth of charged sites have a potential that is centred away from the guest, and can be further off. VASP's r²SCAN, at the same structures, differed from 21 energies of solution by a mean of 0.04 eV (1.5%). A search twice as hard found a site over 0.1 eV lower for 16 of 81 charges, and ended that much higher for 3. Real films have rarer and deeper sites, and other defects, than a few small cells do, and their density may differ.", "film_alone": {"atoms_in_a_cell": {"O": 68, "Te": 34}, "density_g_per_cm3": 5.61, "r²SCAN_permittivity_at_Γ_as_a_median_of_three_cells": {"static": 24.56, "optical": 4.49}, "gap_at_Γ_eV": {"r²SCAN": 3.12, "r²SCAN+rVV10": 3.09, "PBEsol": 2.74, "HSE06": 3.91, "DD-PBE0": 4.42}}, "definitions": "An energy of solution is that of moving one atom from its own crystal (tetragonal In, relaxed in each semilocal method on a dense mesh), or from the vacuum, to the lowest site found in a cell. Any electrons go to or from the middle of that method's gap. A real contact sets another Fermi level, and each eV higher adds the charge × 1 eV, so a negative energy needn't mean that the metal dissolves. A charge is the whole cell's, and needn't be the guest's oxidation state. Its images are corrected by Kumagai and Oba's scheme. Charges from 0 to +3 were tried. A learned potential relaxed over 100 starts in a cell, in its voids and its bonds, and at each charge r²SCAN relaxed the lowest few and some others. In cell 1 r²SCAN also started from low sites found there for Ru, Al and Rh. In cell 2 r²SCAN also started from low sites found there for Rh, Mo and Co. The guest replaces no atom, so a slow reaction with the film could end lower. A charge has values only if r²SCAN leaves no loose electron, hole or spin in the film in at least half of the cells, though the film's own bonds may take up or give a pair of electrons. A level under 0 or over the gap lies in a band. Two of the film's atoms count as bonded up to 0.33 Å over their covalent radii's sum, unless both are Si, Ge, B or P and they share two or more N, O or C neighbours. A bond is listed as broken or made only if their distance also changes by over 0.5 Å, and a metal's contacts with metals, Si or Ge aren't listed.", "stablest_charge_at_mid-gap": {"r²SCAN": "+3", "r²SCAN+rVV10": "+3", "PBEsol": "+3", "HSE06": "+3", "DD-PBE0": "+3"}, "its_mean_energy_of_solution_eV": {"from_its_crystal": {"r²SCAN": -1.76, "r²SCAN+rVV10": -1.98, "PBEsol": -1.71}, "from_the_free_atom": {"r²SCAN": -4.16, "r²SCAN+rVV10": -4.63, "PBEsol": -4.44, "HSE06": -4.16, "DD-PBE0": -4.09}}, "references'_moments_μB": {"the_free_atom": 1.0}, "mean_charge_levels_over_the_valence_edge_eV": {"r²SCAN": {"+3/+1": 1.88}, "r²SCAN+rVV10": {"+3/+1": 1.87}, "PBEsol": {"+3/+1": 1.79}, "HSE06": {"+3/+1": 2.45}, "DD-PBE0": {"+3/+1": 2.69}}, "methods_agree_on": {"the_stablest_charge": true, "the_sign_from_its_crystal": true, "the_sign_from_the_free_atom": true}, "by_charge": {"+3": {"mean_from_its_crystal_eV": {"r²SCAN": -1.76, "r²SCAN+rVV10": -1.98, "PBEsol": -1.71}, "mean_from_the_free_atom_eV": {"r²SCAN": -4.16, "r²SCAN+rVV10": -4.63, "PBEsol": -4.44, "HSE06": -4.16, "DD-PBE0": -4.09}, "r²SCAN_lowest_sites": {"cell 1": {"from_its_crystal_eV": -2.01, "charge_correction_in_that_eV": 0.33, "film's_bonds_changed": {"broken": {"Te–O": 29}, "made": {"Te–O": 28}}, "neighbours_Å": "O 2.12, O 2.14, O 2.15, O 2.17, O 2.22, O 2.27", "guest's_Bader_charge_e": 2.0, "cell's_moment_μB": 0}, "cell 2": {"charge_correction_in_that_eV": 0.46, "film's_bonds_changed": {"broken": {"Te–O": 3}, "made": {"Te–O": 2}}, "neighbours_Å": "O 2.10, O 2.17, O 2.18, O 2.20, O 2.21, O 2.27", "guest's_Bader_charge_e": 2.01, "cell's_moment_μB": 0}}}}, "charges_with_no_value": {"0": "In r²SCAN much of the spin lies in the film, away from the guest, in most or all of the cells.", "+2": "In r²SCAN an electron lies in the film, away from the guest, in most or all of the cells."}, "run_times": ["the guest's starting places, by geometry alone, 2 runs: 6 to 10 s each on 4 vCPUs (AMD EPYC 9755).", "relaxations with a learned potential, and not DFT, 16 runs (103 atoms): 3 to 16 s each on one shared H100.", "relaxations at each charge, in r²SCAN at the searches' cutoff, in our DFT code, 2 runs (103 atoms): 69 to 74 s each on one H100.", "relaxations at each charge, in r²SCAN at the searches' cutoff, in our DFT code, 9 runs (103 atoms): 309 to 935 s each on 4 vCPUs (AMD EPYC 9755).", "relaxations of the film with the guest taken out, in r²SCAN at the searches' cutoff, in our DFT code, 5 runs (102 atoms): 454 to 950 s each on 4 vCPUs (AMD EPYC 9755).", "single points in r²SCAN, with the search for lower states, in our DFT code, 5 runs (102 atoms): 109 to 227 s each on 8 vCPUs (AMD EPYC 9755).", "single points in r²SCAN, then r²SCAN+rVV10, then PBEsol, with the search for lower states, in our DFT code, 8 runs (102 to 103 atoms): 82 to 500 s each on 8 vCPUs (AMD EPYC, AMD EPYC 9755).", "single points in HSE06, then DD-PBE0, with the search for lower states, in our DFT code, 2 runs (102 atoms): 13 to 18 s each on one H200.", "single points in HSE06, then DD-PBE0, with the search for lower states, in our DFT code, 6 runs (103 atoms): 15 to 33 s each on one H100.", "the free atom in r²SCAN, in our DFT code (1 atoms): 252 s on 8 vCPUs (AMD EPYC).", "the free atom in r²SCAN+rVV10, in our DFT code (1 atoms): 210 s on 8 vCPUs (AMD EPYC).", "the free atom in PBEsol, in our DFT code (1 atoms): 164 s on 8 vCPUs (AMD EPYC).", "the free atom in HSE06, in our DFT code (1 atoms): 143 s on 8 vCPUs (AMD EPYC).", "the free atom in DD-PBE0, in our DFT code (1 atoms): 334 s on 8 vCPUs (Intel Xeon).", "the guest's own crystal, relaxed in r²SCAN, in our DFT code (1 atoms): 46 s on 8 vCPUs (AMD EPYC).", "the guest's own crystal, relaxed in r²SCAN+rVV10, in our DFT code (1 atoms): 32 s on 8 vCPUs (AMD EPYC).", "the guest's own crystal, relaxed in PBEsol, in our DFT code (1 atoms): 26 s on 8 vCPUs (AMD EPYC)."]}